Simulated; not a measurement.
{"formula": "NiRhF6", "space_group": "R-3", "property": "phonon spectrum", "method": {"name": "harmonic phonons by finite displacements in r²SCAN+U", "program": "The DFT code for the forces and phonopy 4.13 for the interpolation, with our own scripts for the force constants and sums", "known_error": "In our tests of r²SCAN on magnetic insulators, mostly with a U, the highest optical frequency at Γ, without any longitudinal shift, was typically 1% from the measured one and at worst 35% (17 crystals), and the entropy, which lacks the spins' part, up to 22% too low (4)."}, "notes": ["The force constants are from frozen waves at 4 distinct wavevectors, on a superlattice that is at least 9 Å across.", "The LO–TO splitting is from Born charges and ε∞ found by perturbation theory with PBEsol+U, on the crystal as relaxed in PBEsol+U, with a U of 6.2 eV on Ni and 3.5 eV on Rh, so the longitudinal modes and the highest frequency are less sure than the rest.", "The optical frequencies at Γ are without the shift of the longitudinal modes.", "On a superlattice under 10 Å across the displacements may be off by 5% or more, since it has few of the long waves on which they rest.", "The sums over the modes are given whether or not the crystal survives to each temperature, and leave out anharmonicity, thermal expansion and the spins' part.", "An instability between the calculated wavevectors could be missed, as could a weak one to a uniform strain.", "The Debye temperature is that of a Debye spectrum with the same mean frequency, and can lie far from the usual one, which rests on the sound waves.", "The dispersion's lines are in the reciprocal axes of the conventional cell, and run from Γ up to the wave that doubles the primitive cell. A point with * is interpolated, which is least sure for the lowest branches, and can make a real mode imaginary. At ζ = 0 the longitudinal modes have their shift for that direction. On a superlattice under 10 Å across, a low mode with * can be off by half or more, as one was in our test of HfVGe.", "Wavevectors q are in the reciprocal axes of the conventional cell.", "The remaining notes are on the crystal's structure and ground state.", "r²SCAN+U can choose the wrong magnetic order, or give one to a crystal that really has none."], "caution": "The crystal's structure or ground state is in some doubt; see the notes after the results.", "structure": {"cell": {"a": 4.933, "c": 13.535}, "sites": [["Ni", "3a", 0, 0, 0], ["Rh", "3b", 0, 0, 0.5], ["F", "18f", 0.01, 0.3584, 0.2495]], "relaxed_in": "r²SCAN+U (U = 2.4 eV on Ni)", "starting_structure": "a calculated one from the Materials Project"}, "values": {"has_imaginary_modes": false, "highest_frequency_cm-1": 658, "optical_frequencies_at_gamma_cm-1": [149, 149, 201, 201, 221, 240, 240, 246, 264, 269, 294, 294, 368, 383, 383, 452, 452, 570, 570, 570, 601], "highest_longitudinal_frequency_at_gamma_cm-1": 658, "frequencies_at_zone_boundary_cm-1": {"q = (0, 1/2, 1)": [81, 88, 123, 132, 142, 188, 191, 204, 206, 236, 240, 262, 274, 286, 299, 370, 383, 393, 441, 541, 573, 581, 584, 595], "q = (0, 0, 3/2)": [113, 113, 113, 113, 154, 160, 196, 196, 222, 222, 228, 264, 329, 330, 330, 346, 346, 347, 464, 464, 560, 560, 588, 657], "q = (1/2, 0, 1/2)": [115, 115, 118, 121, 131, 148, 171, 205, 206, 242, 244, 275, 310, 322, 330, 340, 355, 366, 458, 479, 561, 566, 596, 646]}, "dispersion_cm-1": {"(ζ, 0, 0)": {"ζ = 0": [0, 0, 0, 149, 149, 201, 209, 221, 240, 246, 248, 264, 269, 294, 294, 368, 383, 392, 452, 452, 570, 570, 601, 654], "ζ = 3/8*": [76, 82, 120, 132, 136, 168, 195, 201, 212, 232, 258, 270, 282, 312, 335, 339, 367, 379, 459, 472, 566, 572, 596, 642], "ζ = 3/4*": [65, 109, 126, 127, 145, 167, 187, 209, 214, 222, 244, 269, 287, 320, 336, 345, 349, 382, 466, 471, 562, 576, 590, 638], "ζ = 9/8*": [74, 82, 121, 133, 139, 184, 194, 203, 221, 230, 234, 268, 299, 308, 330, 346, 366, 371, 455, 475, 563, 568, 590, 649], "ζ = 3/2": [81, 88, 123, 132, 142, 188, 191, 204, 206, 236, 240, 262, 274, 286, 299, 370, 383, 393, 441, 541, 573, 581, 584, 595]}, "(ζ, ζ, 0)": {"ζ = 0": [0, 0, 0, 149, 149, 201, 209, 221, 240, 246, 248, 264, 269, 294, 294, 368, 383, 392, 452, 452, 570, 570, 601, 654], "ζ = 1/6*": [40, 83, 90, 133, 146, 186, 200, 207, 217, 230, 261, 267, 274, 314, 323, 350, 366, 385, 459, 463, 564, 576, 598, 645], "ζ = 1/4*": [65, 116, 121, 127, 142, 155, 187, 196, 215, 239, 256, 270, 274, 328, 332, 338, 353, 384, 464, 474, 562, 581, 595, 635], "ζ = 1/3*": [88, 109, 118, 136, 141, 158, 184, 192, 212, 246, 249, 266, 277, 311, 314, 349, 370, 383, 458, 496, 566, 584, 592, 620], "ζ = 1/2": [81, 88, 123, 132, 142, 188, 191, 204, 206, 236, 240, 262, 274, 286, 299, 370, 383, 393, 441, 541, 573, 581, 584, 595]}, "(0, 0, ζ)": {"ζ = 0": [0, 0, 0, 149, 149, 201, 201, 238, 240, 240, 246, 264, 272, 294, 294, 376, 383, 383, 452, 452, 570, 570, 601, 658], "ζ = 3/8*": [32, 32, 43, 147, 147, 201, 201, 223, 237, 237, 250, 267, 278, 299, 299, 374, 378, 378, 454, 454, 569, 569, 599, 658], "ζ = 3/4*": [62, 62, 85, 140, 140, 200, 200, 204, 229, 229, 242, 267, 296, 310, 310, 367, 367, 367, 459, 459, 565, 565, 595, 658], "ζ = 9/8*": [90, 90, 124, 130, 130, 183, 198, 198, 224, 224, 232, 265, 317, 322, 322, 354, 354, 356, 462, 462, 562, 562, 590, 657], "ζ = 3/2": [113, 113, 113, 113, 154, 160, 196, 196, 222, 222, 228, 264, 329, 330, 330, 346, 346, 347, 464, 464, 560, 560, 588, 657]}}, "density_of_states": {"bin_width_cm-1": 40, "percent_of_modes": [0, 3, 7, 11, 9, 11, 10, 8, 7, 8, 0, 6, 2, 0, 13, 3, 1]}, "mean_frequency_cm-1": 309, "mean_frequency_by_element_cm-1": {"Ni": 228, "Rh": 282, "F": 326}, "debye_temperature_of_the_mean_frequency_K": 592, "widest_gap_cm-1": 48, "branch_groups": [{"branches": 18, "range_cm-1": [0, 393], "kinetic_energy_percent": {"F": 71, "Ni": 16, "Rh": 12}}, {"branches": 2, "range_cm-1": [441, 541], "kinetic_energy_percent": {"F": 97}}, {"branches": 4, "range_cm-1": [560, 658], "kinetic_energy_percent": {"F": 80, "Rh": 19}}], "zero_point_energy_meV_per_atom": 57.4, "vibrational_free_energy_meV_per_atom": {"50 K": 57, "100 K": 56, "200 K": 45, "298 K": 27, "600 K": -68, "1000 K": -249}, "vibrational_entropy_J_per_K_mol_atoms": {"50 K": 1.3, "100 K": 5.3, "200 K": 14.3, "298 K": 21.7, "600 K": 37.2, "1000 K": 49.5}, "isochoric_heat_capacity_J_per_K_mol_atoms": {"50 K": 3.1, "100 K": 9.0, "200 K": 16.7, "298 K": 20.3, "600 K": 23.6, "1000 K": 24.4}, "isochoric_specific_heat_at_298_K_J_per_g_K": 0.589, "mean_on_site_force_constant_N_per_m": {"Ni": 216, "Rh": 729, "F": 149}, "rms_displacement_along_one_axis_at_298_K_Å": {"Ni": 0.083, "Rh": 0.074, "F": 0.106}, "rms_displacement_along_one_axis_at_0_K_Å": {"Ni": 0.041, "Rh": 0.033, "F": 0.061}, "rms_displacement_by_axis_at_298_K_Å": {"Ni": {"c": 0.08, "perpendicular to c": 0.084}, "Rh": {"c": 0.071, "perpendicular to c": 0.076}, "F": {"c": 0.109, "perpendicular to c": 0.104}}}, "ground_state": {"method": "r²SCAN+U", "program": "dft", "energy_above_hull_meV_per_atom": 0, "magnetic_order": "ferromagnetic"}, "notes_on_the_results": {"notes": ["The zone's boundary is listed only where a wave doubles the cell. The softest mode there has 42% of its kinetic energy on Rh, 34% on F and 24% on Ni.", "The forces are those of its calculated ferromagnetic order at 0 K.", "The remaining notes are on the crystal's structure and ground state.", "The crystal has moments on Rh, which has no U, and in our tests on such compounds the gap in r²SCAN+U was typically a third of HSE06's.", "The ground state leaves out spin–orbit coupling, which is strong on Rh, and can change or remove the moments, and with them the order and any gap."]}, "run_times": {"this_property": ["r²SCAN+U single point, 43 runs (spin-polarised): from 10 s (8 atoms, 648 k-points) to 82 s (16 atoms, 324 k-points) on 16 vCPUs (AMD EPYC), summing to 38 min.", "PBEsol+U single point, 5 runs (8 atoms, spin-polarised): from 6 s (4×4×4 k-mesh, light settings) to 14 s (432 k-points) on 4 vCPUs (AMD EPYC), summing to 40 s.", "PBEsol+U search for the lowest filling of the orbitals, 2 runs (8 atoms, 3×3×3 k-mesh, spin-polarised, light settings): 3 to 17 s each on 4 vCPUs (AMD EPYC).", "PBEsol+U relaxation (8 atoms, 100 k-points, spin-polarised, 6 steps): 10 s on 4 vCPUs (AMD EPYC).", "PBEsol+U single point with band energies, 2 runs (8 atoms, 432 k-points, spin-polarised): 11 s (bands at 33 k-points) and 17 s (bands at 113 k-points) on 4 vCPUs (AMD EPYC).", "PBEsol+U DFPT permittivity and Born charges with their ground state (8 atoms, 245 k-points, spin-polarised): 88 s on 16 vCPUs (AMD EPYC).", "phonopy, phonon spectrum and thermal properties from given force constants (8 atoms): 4 s on 4 vCPUs (AMD EPYC).", "phonopy, phonon density of states from given force constants (8 atoms): 2 s on 4 vCPUs (AMD EPYC).", "phonopy, phonon dispersion from given force constants (8 atoms): 1 s on 4 vCPUs (AMD EPYC).", "Together these used 11 vCPU-hours."]}}